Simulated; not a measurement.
{"formula": "LiPdH", "space_group": "P4/mmm", "property": "orbital make-up of the electronic states", "method": {"name": "r²SCAN, with Löwdin's projections of the states", "program": "our DFT code", "known_error": "In our tests on 61 crystals, our DFT code and VASP agreed within 0.05 eV on a centre and 1 point on a share nine times in ten, but another choice of orbitals often changes a share by 10 to 60% of itself, and typically moves a centre by 0.1 eV, or by 0.3 for an early metal's d and 0.7 for a metal's p."}, "notes": ["Our DFT code projects the states on free atoms' orbitals, made orthogonal by Löwdin's method, and our own script averages over energy, so counts and shares are approximate.", "A shell's centre is the mean energy of the middle 80% of its filled states, over all its element's atoms, and its marks are the means around their 10% and 90% points. Its count includes its share of the bonds, so a formally empty shell has one too.", "Energies are from the Fermi level, and states are counted down to −12 eV. A shell may have gaps between its marks, so its centre is a mean and needn't be a level. Weight in a distant band can pull a mark far out, and the centre too.", "Densities of states are of both spins, and are converged to about 5%, except beside narrow peaks and in dips. Those at the Fermi level are averaged over about 0.1 eV, so beside a steep edge they take in its tail."], "caution": "Some of these results are doubtful; see the notes after them.", "structure": {"cell": {"a": 2.776, "c": 3.928}, "sites": [["Li", "1a", 0, 0, 0], ["Pd", "1d", 0.5, 0.5, 0.5], ["H", "1b", 0, 0, 0.5]], "relaxed_in": "r²SCAN", "starting_structure": "a calculated one from the Materials Project"}, "values": {"filled_shells": {"Pd 4d": {"electrons_per_atom": 9.5, "centre_eV": -3.41, "lower_mark_eV": -5.4, "upper_mark_eV": -2.2}, "H 1s": {"electrons_per_atom": 1.2, "centre_eV": -7.17, "lower_mark_eV": -8.8, "upper_mark_eV": -2.4}}, "states_at_the_fermi_level_per_eV_per_atom": 0.14, "mean_states_per_eV_per_atom_in_ranges_from_the_fermi_level": {"−1.5 to 0 eV": 0.13, "−0.3 to 0 eV": 0.13, "0 to 0.3 eV": 0.14, "0 to 1.5 eV": 0.19}, "shares_at_the_fermi_level_percent": {"Pd 4d": 19, "H 1s": 11, "the rest": 70}, "states_at_the_fermi_level_per_eV_per_atom_of_its_element": {"Pd 4d": 0.079, "H 1s": 0.048}}, "ground_state": {"method": "r²SCAN", "program": "our DFT code", "energy_above_hull_meV_per_atom": 17, "magnetic_order": "none"}, "notes_on_the_results": {"notes": ["Within 1.5 eV of the Fermi level the density of states, per eV and atom and averaged over about 0.1 eV, is highest (0.27) at +1.20 eV. Within 1.5 eV of the Fermi level it is lowest (0.11) at −0.60 eV.", "The rest of the states lies in shells that aren't named, such as most elements' outer s, or in no orbital, as between the atoms. At the Fermi level it is so large that the named shells are a poor description. Most metals' empty p shells aren't projected on, so their neighbours' counts and shares take in part of that weight.", "The remaining notes are on the crystal's structure and ground state.", "The crystal lies 17 meV per atom above another structure of this formula, one from our own calculations in space group P4/mmm too but with its atoms arranged differently."]}, "run_times": {"this_property": ["Our DFT code, r²SCAN single point with density of states (3 atoms, 1,521 k-points, 9,792-point k-mesh for the density of states): 9 s on 4 vCPUs (AMD EPYC)."]}}